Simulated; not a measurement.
{"material": "amorphous Si₆₇B₁₉Al₈Ca₆ oxide", "nominal_atomic_percent": {"Al": 2.85, "B": 6.77, "Ca": 2.14, "O": 64.35, "Si": 23.89}, "how_its_cells_were_made": "The learned potential PET-MAD-S 1.6 cooled 6 melts of about 100 atoms (starting temperature 4000 to 4400 K) at 110 to 120 K/ps, with its pressure corrected to DFT's, to 45% of their starting temperature, and then to 300 K in a few ps. VASP, in r²SCAN+rVV10 without spin, then relaxed each glass's atoms and volume at 0 K. Springs kept the hot anions from pairing. So fast a quench leaves more disorder than a real glass has, and the composition may really crystallise or unmix.", "cell": "Number 1 of 6. One cell's values scatter about the glass's.", "atoms_in_the_cell": {"Al": 3, "B": 7, "Ca": 2, "O": 65, "Si": 24}, "structure": {"method": "A learned potential's quench, last relaxed in r²SCAN+rVV10 by our DFT code.", "cubic_cell_side_angstrom": 10.992, "positions_angstrom": {"Al": [[4.54, 0.08, 8.98], [6.01, 2.74, 0.91], [6.03, 6.15, 4.38]], "B": [[0.69, 0.85, 0.91], [5.5, 10.99, 5.43], [6.64, 8.97, 1.24], [5.01, 7.11, 1.98], [9.99, 7.43, 8.79], [1.64, 3.77, 0.82], [4.55, 8.83, 4.62]], "Ca": [[3.55, 5.07, 10.61], [4.61, 2.71, 3.76]], "O": [[7.88, 8.39, 1.25], [7.73, 6.32, 4.37], [1.82, 5.3, 8.54], [10.25, 10.84, 8.33], [5.4, 4.74, 5.23], [8.78, 6.82, 8.87], [10.29, 8.3, 7.79], [2.48, 7.61, 7.42], [9.63, 1.93, 9.69], [3.62, 8.4, 3.72], [0.48, 9.93, 6.15], [10.91, 7.12, 9.74], [10.73, 1.18, 1.83], [10.22, 4.3, 5.69], [7.15, 1.62, 0.33], [4.18, 9.5, 8.28], [9.59, 7.75, 3.14], [6.58, 3.31, 2.53], [4.45, 10.11, 5.01], [3.83, 10.82, 2.36], [5.61, 7.98, 5.04], [8.82, 2.82, 7.25], [6.36, 5.85, 8.94], [2.77, 4.14, 1.39], [1.68, 3.57, 10.37], [2.31, 8.98, 1.56], [5.27, 6.14, 2.85], [10.49, 4.15, 8.82], [1.94, 1.13, 5.77], [10.16, 6.85, 5.41], [7.84, 3.5, 4.87], [3.7, 1.17, 7.9], [5.61, 3.66, 7.84], [1.69, 10.24, 3.84], [6.37, 10.12, 0.61], [9.11, 4.09, 2.63], [7.97, 5.28, 6.89], [6.45, 10.28, 6.2], [8.5, 1.61, 3.2], [1.51, 9.66, 8.57], [4.5, 2.05, 1.45], [3.9, 5.52, 7.14], [2.94, 7.99, 10.01], [1.57, 2.76, 7.82], [3.84, 0.2, 10.59], [5.52, 1.24, 5.05], [5.55, 3.89, 10.56], [4.01, 6.9, 1.02], [8.64, 10.63, 10.41], [1.49, 5.67, 5.89], [7.89, 3.82, 9.43], [0.28, 5.33, 3.5], [10.47, 8.51, 0.86], [10.08, 5.9, 1.09], [10.64, 0.71, 4.41], [5.63, 8.33, 1.92], [0.4, 3.7, 1.38], [9.25, 10.22, 2.59], [6.26, 0.27, 9.22], [6.9, 7.75, 7.26], [1.98, 1.18, 1.19], [3.6, 3.1, 6.12], [1.49, 6.7, 0.68], [8.25, 8.7, 5.22], [0.31, 0.25, 10.73]], "Si": [[2.7, 7.77, 0.59], [0.96, 0.03, 5.06], [0.07, 5.54, 5.1], [9.8, 0.68, 3.02], [0.16, 9.67, 7.7], [10.49, 4.76, 2.18], [7.09, 0.2, 10.59], [7.53, 6.43, 7.96], [8.0, 3.13, 3.29], [6.36, 4.23, 9.19], [2.37, 6.04, 7.19], [2.72, 1.96, 6.95], [8.69, 4.0, 6.14], [2.87, 9.66, 2.93], [4.7, 4.22, 6.6], [9.28, 8.77, 1.93], [1.09, 3.87, 8.89], [3.57, 0.79, 1.04], [2.83, 8.73, 8.56], [10.93, 7.04, 0.35], [9.95, 0.37, 9.83], [6.85, 8.75, 6.01], [8.91, 7.39, 4.54], [9.2, 3.16, 8.79]]}}, "density": {"method": "The volume that VASP's r²SCAN+rVV10 gave after the learned potential's quench.", "known_error": "It was 4% from the measured density (root mean square) in 45 oxide glasses and dense films.", "g_per_cm3": 2.44}, "thermal_conductivity": {"method": "Calculated by the harmonic theory of Allen and Feldman, in r²SCAN+rVV10 without spin, by our plane-wave PAW DFT code. That relaxed the cell's atoms again at its volume, to 0.003 eV/Å, and found its force constants by perturbation theory, at 500 eV and Γ. They were interpolated to 4×4×4 wavevectors, with the long-ranged forces of the Born charges. A mode's diffusivity sums its couplings to the others by the heat flux, and we gave that sum's delta function a Gaussian's standard deviation of 1.5 meV, which is four spacings of the lower half of the modes. The modes have Bose–Einstein statistics, and the structure is frozen at every temperature. Anharmonicity, the long free paths of sound waves, any electrons' heat and a film's interfaces are left out.", "known_error": "It usually reads low, and it failed its check on films. For about 55 bulk oxide glasses at room temperature, it gave a median 0.8 of the measured value, and 0.65 to 1.1 for eight in ten. About a quarter of those were measured as diffusivities, which we multiplied by our own heat capacities. For 19 oxide and nitride films the median was 0.8 too, but that range was 0.5 to 1.6, and it predicted the changes between one laboratory's films no better than assuming none. In–Zn and In–Ga–Zn oxides read 0.45 to 0.75, and no oxide of Hf or Zr could be checked. Other temperatures are nearly unchecked, and the cold values can be much lower still, as Si₃N₄'s was at 100 K.", "cautions": ["Some of these results are doubtful; see the notes after them."], "at_300_k_w_per_m_k": 0.963, "along_x_y_and_z_at_300_k_w_per_m_k": [0.988, 0.865, 1.04], "by_temperature_w_per_m_k": {"100 K": 0.491, "150 K": 0.676, "200 K": 0.804, "250 K": 0.895, "300 K": 0.963, "400 K": 1.06, "500 K": 1.11, "600 K": 1.15}, "notes_on_the_results": {"cautions": ["In this cell, some interpolated modes away from Γ are imaginary, and are left out."]}}, "dielectric_response": {"method": "Perturbation theory in r²SCAN+rVV10 by our DFT code, on a shifted 2×2×2 mesh, with the ions' part from the harmonic modes at Γ. One soft mode can dominate that part in a cell.", "known_error": "These weren't themselves checked against measurements. In 356 oxide cells both constants were a median 2% above those of a method in VASP, whose static constant erred by about 25% against measured oxides. That one was 1.6 to 1.8 times too high for five of nine films with much La or Zr, and only 0.4 to 0.6 of the four highest measured constants, those of Nb₂O₅, SrTa₂O₆, LaLuO₃ and a bismuth borate.", "electronic_dielectric_constant": 2.34, "static_dielectric_constant": 5.01, "mean_born_charges_e": {"Al": 2.76, "B": 2.23, "Ca": 2.36, "O": -1.64, "Si": 3.26}}, "run_times": ["r²SCAN+rVV10 relaxation, perturbation theory with a field and Allen–Feldman sums in our DFT code (101 atoms): 464 s on 16 vCPUs (AMD EPYC)."]}